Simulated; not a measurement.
{"step": "AlH2Cl* → AlHCl* + H*", "face": "Ni₂Al₃(10-11)", "about": "Part of a network of reactions for the thermal atomic layer deposition of Ni2Al3 on itself. The slab was cut from the crystal at rev-vdW-DF2's lattice (a = 4.023, c = 4.895 Å), and is 8.5 Å thick, with its lowest 56% of atoms held and Al outermost. In rev-vdW-DF2 it had the lowest surface energy of 27 endings of 9 low-index faces that aren't polar, each in its smallest cell, at chemical potentials midway between those of the film's equilibria with its two neighbouring solids. In rev-vdW-DF2's tests of this slab with Cl, CO and an adatom, a finer k-mesh than the energies' moved an energy of adsorption by up to 0.01 eV (0.9%), a wider cell (where the site was the same) by 0.01 eV (0.9%), and more held layers by 0.04 eV (2.9%), where the percentages are of those energies' mean size.", "method": "Plane-wave PAW DFT in our DFT code. rev-vdW-DF2 made the structures and vibrations, from starts that learned potentials proposed, and r²SCAN+rVV10, optB88-vdW and RPBE are single points on those structures. optB88-vdW is close kin to rev-vdW-DF2, so their agreement shows little, and RPBE has no dispersion, so it binds large fragments too weakly. A star marks what is adsorbed. Each fragment is alone in its cell on a clean face, where a film that grows is crowded and rough. Energies are electronic, with no zero-point energy unless they say so. The slab is Al60Ni30, with its lowest 50 atoms held, in a cell of 1.21 nm² by 25 Å, with a dipole correction. Its k-mesh is 2×2 shifted for structures and 3×3 for energies, which are extrapolated from a Gaussian smearing of 0.2 eV. Each energy had a search for lower electronic states. rev-vdW-DF2's also tested for a magnet, and the other methods have spin only where it found one. Wavenumbers are with the slab held still, so by the reduced mass the stretch of a bond to one of its atoms is too low, by up to about half where that atom is much the lighter. Reactants and products are each at their lowest found, and apart, from runs that aren't among those timed here. Free molecules and solids were relaxed in rev-vdW-DF2 too, in cells and meshes of their own, and each method has one cutoff for them and the slab. Atoms count as bonded within 1.22 times the sum of their covalent radii plus 0.1 Å, and hollows of different stacking aren't told apart.", "search": "The learned potential PET-MAD began 18 scans and 40 guesses with the bonds half made, and refined the lowest, which it also tried at 24 other places. Another learned potential climbed from 32 copies of the lowest tops. DFT tried 3 of the lowest paths, and a lower one may exist. Moves between sites and conformers are taken to be faster than the step. One calculator jumped between all these structures, which is the likely cause of any warning on its trajectory's energy.", "known_errors": ["Against 15 barriers of small molecules on Ru, Rh, Ir and NiAl, derived from measurements (three are those of functionals that match molecular beams, one of them RPBE), the mean absolute error was 0.41 eV (46% of the mean size) in rev-vdW-DF2, 0.50 (55%) in r²SCAN+rVV10, 0.35 (39%) in optB88-vdW and 0.16 (18%) in RPBE. On average rev-vdW-DF2 put the 7 from the gas 0.56 eV (77%) too low, the 5 splittings on the surface 0.29 eV (31%) too low and the 3 recombinations 0.28 eV (22%) too high. In rev-vdW-DF2, 29 differences between them of over 0.2 eV (0.87 on average) were 58% off, and 86% had the right sign. So rev-vdW-DF2 missed our pass mark (0.2 eV and 25%, with differences under 50% off and 85% right in sign). RPBE met it. Trends between faces are barely tested. No measured case had a halogen, a precursor or a large ligand, or was on Mo or a silicide.", "In all 26 whole reactions that were checked against tabulated enthalpies (of metal halides, carbonyls and RuO₄), all four methods put the way from the gaseous precursor to the film too far uphill, by a mean 1.6 to 1.9 eV a molecule (47% to 57% of the mean size). Their spread doesn't show this error, and how it's shared among the steps is unknown.", "A random 162 steps were searched again on PET-MAD alone, about three times as hard and from another seed. In rev-vdW-DF2 its top was over 0.1 eV lower (about 14% of a typical barrier) in 24, and that much higher in 11. Only 10 of the lower ones were converged saddles that lead to the products, and those were at most 0.5 eV lower.", "As a test of the program alone, VASP made r²SCAN+rVV10 single points on the same structures for 1099 steps of smaller fragments without spin. Its barriers differed from our DFT code's by a mean 0.004 eV (0.6% of their mean size), and by at most 0.03."], "outcome": "The top is a saddle that was converged on DFT's forces, with a negative curvature along its mode. DFT relaxations from its two sides gave the structures before and after it. Those could stop at 0.05 eV/Å, so either may be a shelf and no true minimum.", "top_above_the_reactants_eV": {"rev-vdW-DF2": 0.46, "r²SCAN+rVV10": 0.38, "optB88-vdW": 0.51, "RPBE": 0.3, "range": "0.21 eV, 51% of their mean size (0.13 eV without RPBE)"}, "top_above_the_free_molecule_eV": {"rev-vdW-DF2": -1.86, "r²SCAN+rVV10": -2.1, "optB88-vdW": -1.85, "RPBE": -1.5, "range": "0.60 eV, 33% of their mean size (0.25 eV without RPBE)", "signs": "agree"}, "reaction_energy_eV": {"rev-vdW-DF2": 0.03, "r²SCAN+rVV10": -0.03, "optB88-vdW": 0.06, "RPBE": -0.18, "range": "0.24 eV, of values near zero (0.09 eV without RPBE)", "signs": "differ, but only by RPBE's"}, "rates": {"about": "By transition-state theory, at kT/h over the highest in free energy of the top and the two sides, with no tunnelling, diffusion or count of equivalent paths. Where two fragments meet, a constant is per site, and is to be multiplied by both coverages. The adsorbate's atoms vibrate harmonically on a rigid slab, with imaginary modes and those under 50 cm⁻¹ raised to that, which understates the entropy of what is loosely bound.", "°C": [200, 300, 400], "forward": {"rev-vdW-DF2_zero_point_change_to_the_top_eV": -0.04, "rev-vdW-DF2_prefactor_over_the_top_at_300_°C_per_s": "1.4e+13", "log10_rate_constant_per_s": {"rev-vdW-DF2": [8.6, 9.4, 10.0], "r²SCAN+rVV10": [9.5, 10.1, 10.6], "optB88-vdW": [8.1, 9.0, 9.7], "RPBE": [10.3, 10.8, 11.2], "range": [2.2, 1.8, 1.5], "range_without_RPBE": [1.4, 1.1, 0.9]}}, "backward": {"rev-vdW-DF2_zero_point_change_to_the_top_eV": -0.03, "rev-vdW-DF2_prefactor_over_the_top_at_300_°C_per_s": "3.6e+12", "log10_rate_constant_per_s": {"rev-vdW-DF2": [8.2, 8.9, 9.5], "r²SCAN+rVV10": [8.4, 9.1, 9.6], "optB88-vdW": [8.0, 8.8, 9.4], "RPBE": [7.7, 8.5, 9.1], "range": [0.7, 0.6, 0.5], "range_without_RPBE": [0.4, 0.3, 0.2]}}, "from_the_gas": {"about": "Of an ideal gas that is trapped at every collision, and then either leaves or takes this step, on 15 sites a nm².", "collisions_per_site_and_s_at_10_Pa": [10000.0, 9100.0, 8400.0], "log10_chance_per_collision": {"rev-vdW-DF2": [0.0, 0.0, 0.0], "r²SCAN+rVV10": [0.0, 0.0, 0.0], "optB88-vdW": [0.0, 0.0, 0.0], "RPBE": [0.0, 0.0, 0.0], "range": [0.0, 0.0, 0.0], "range_without_RPBE": [0.0, 0.0, 0.0]}}}, "in_rev-vdW-DF2": {"apart": {"AlH2Cl*": "Al to 2 Al; Cl to 1 Al; H to 1 Al", "AlHCl*": "Al to 4 Al; H to 1 Al", "H*": "H to 1 Al"}, "along_the_path": {"before": {"eV_against_the_top_on_the_structures_mesh": -0.28, "parting_Al1–H3_Å": 1.91, "bonded": "Al to 4 Al; H to 1 Al (×2)"}, "top": {"eV_against_the_top_on_the_structures_mesh": 0.0, "parting_Al1–H3_Å": 2.91, "bonded": "Al to 4 Al; H to 1 Al (×2)"}, "after": {"eV_against_the_top_on_the_structures_mesh": -0.12, "parting_Al1–H3_Å": 3.37, "bonded": "Al to 4 Al; H to 2 Al; H to 1 Al"}}, "at_the_top": {"bonds_to_the_slab_Å": {"Al1–Al(s)": [2.65, 2.66, 2.72, 2.74], "H3–Al(s)": [1.68], "H4–Al(s)": [1.72]}, "own_bonds_Å": {"Al1–Cl2": 2.12, "Al1–H4": 1.8}, "bader_charge_e": -1.43, "bader_charges_e": {"Al1": 0.96, "Cl2": -0.81, "H3": -0.72, "H4": -0.85}, "work_function_eV": {"clean": 3.87, "with_it": 4.67}, "largest_move_of_a_slab_atom_Å": 0.35, "wavenumbers_cm-1": "381i 41 60 138 159 203 519 533 574 1064 1382 1459", "structure_Å": "Al1 0.00 0.00 1.92; Cl2 -0.10 -0.31 4.02; H3 -1.97 -2.12 1.57; H4 0.95 1.53 1.83; Al(s) 1.65 -1.13 0.08; Al(s) -1.66 0.86 0.02; Al(s) 1.08 1.62 0.12; Al(s) -1.05 -1.84 0.18"}}, "notes": ["No barrier was sought between the gas and its adsorbed state."], "run_times": ["a search for a fragment's poses with the learned potential PET-MAD (94 atoms): 140 s on 16 vCPUs (AMD EPYC).", "a search for a step's saddles with the learned potential PET-MAD (94 atoms): 488 s on 16 vCPUs (AMD EPYC).", "rev-vdW-DF2 search for a saddle and its ends in our DFT code, with the learned potential PET-MAD choosing the steps, 2 runs (94 atoms): 293 to 543 s each on 16 vCPUs (AMD EPYC).", "rev-vdW-DF2 relaxation of a slab in our DFT code (90 atoms): 31 s on 16 vCPUs (AMD EPYC).", "rev-vdW-DF2 single point on a slab in our DFT code, with a search for lower electronic states, 3 runs (90 to 94 atoms): 43 to 650 s each on 16 vCPUs (Intel Xeon).", "r²SCAN+rVV10 single point on a slab in our DFT code, with a search for lower electronic states, 2 runs (90 to 94 atoms): 135 to 449 s each on 16 vCPUs (AMD EPYC, Intel Xeon).", "optB88-vdW single point on a slab in our DFT code, with a search for lower electronic states, 2 runs (90 to 94 atoms): 32 to 97 s each on 16 vCPUs (AMD EPYC, Intel Xeon).", "RPBE single point on a slab in our DFT code, with a search for lower electronic states, 2 runs (90 to 94 atoms): 42 to 128 s each on 16 vCPUs (AMD EPYC, Intel Xeon).", "searches for saddles and their ends with a learned potential, and not DFT (94 atoms): 5 s on one shared H100.", "rev-vdW-DF2 force constants of an adsorbate by finite differences in our DFT code (94 atoms): 330 s on 16 vCPUs (AMD EPYC)."]}